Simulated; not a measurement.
{"formula": "SrIn2F6", "space_group": "C2/c", "property": "band gap under pressure", "method": {"name": "r²SCAN, from cells of slightly less and more volume with the shape and atoms relaxed, at 0 K", "program": "dft", "known_error": "In our tests of r²SCAN on nine mostly stiff crystals without moments, the gap's dE/d ln V was on average 1.0 eV from the measured one and its dE/dP 7 meV per GPa, though a soft crystal's error per GPa can be many times that."}, "notes": ["The remaining notes are on the crystal's structure and ground state.", "The gap of a halide in r²SCAN is typically 25 to 35% too narrow, by our tests."], "caution": "Some of these results are doubtful; see the notes after them.", "structure": {"cell": {"a": 9.322, "b": 11.193, "c": 7.443, "beta": 109.47}, "sites": [["Sr", "4e", 0, 0.0627, 0.25], ["In", "8f", 0.1557, 0.4047, 0.3072], ["F", "8f", 0.1081, 0.0881, 0.595], ["F", "8f", 0.1841, 0.2214, 0.2917], ["F", "8f", 0.2118, 0.4879, 0.0733]], "relaxed_in": "r²SCAN", "starting_structure": "a calculated one from the Alexandria database"}, "values": {"gap_slope_with_pressure_meV_per_GPa": 51.7, "gap_slope_with_log_volume_eV": -0.62, "least_direct_gap_slope_with_log_volume_eV": -1.71, "hydrostatic_bulk_modulus_GPa": 12.1}, "ground_state": {"method": "r²SCAN", "program": "dft", "energy_above_hull_meV_per_atom": 91, "band_gap_eV": 3.18, "magnetic_order": "none"}, "notes_on_the_results": {"notes": ["With 2% less and more volume (steps of 0.02 in ln V), and the shape and atoms relaxed, the pressure changes by +0.20 and −0.28 GPa, which is a bulk modulus of 12.1 GPa. Each 1% of volume changes a by 0.59%, b by −0.24% and c by 0.81%, and the angles too.", "The r²SCAN gap changes by +9 meV when squeezed and by −16 meV when stretched, so dE/d ln V is −0.62 eV and dE/dP is 51.7 meV per GPa. The two sides differ, so that slope is rough.", "The least direct gap changes by +34 meV when squeezed and by −35 meV when stretched, so its dE/d ln V is −1.71 eV and its dE/dP is 142.1 meV per GPa.", "In this method a strain lowers the structure's energy, so it is mechanically unstable, and these results are for it with its symmetry kept.", "A slope of under 1 eV in the volume is within the method's error, so even its sign is unsure."]}, "run_times": {"this_property": ["r²SCAN relaxation in a fixed cell, 9 runs (18 atoms, 5×5×5 k-mesh): from 18 s (4 steps) to 32 s (6 steps) on 16 vCPUs, summing to 3.5 min.", "r²SCAN single point with band energies, 3 runs (18 atoms, 24 k-points): from 7 s (bands at 33 k-points) to 9 s (bands at 51 k-points) on 16 vCPUs (AMD EPYC), summing to 24 s.", "Together these used 62 vCPU-minutes."]}}